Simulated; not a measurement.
{"formula": "IrSnAs", "space_group": "P2_1/c", "property": "Mössbauer parameters", "of": {"nucleus": "193Ir"}, "method": {"name": "r²SCAN", "program": "dft", "known_error": "These runs use's own PAW data, which differ from the ground state's."}, "notes": ["Spin–orbit coupling is left out, which can move the gradients at and beside Ir and Sn. In our tests it moved some heavy elements' by next to nothing, and Bi's in Bi₂Se₃ by over half.", "Where the asymmetry is near 1, the signs and Vzz's axis say little."], "structure": {"cell": {"a": 6.424, "b": 6.31, "c": 6.497, "beta": 112.39}, "sites": [["Ir", "4e", 0.2057, 0.0165, 0.1958], ["Sn", "4e", 0.3577, 0.6334, 0.1212], ["As", "4e", 0.1514, 0.1329, 0.8251]], "relaxed_in": "r²SCAN", "starting_structure": "a calculated one from the Alexandria database"}, "values": {"sites": {"Ir": {"isomer_shift_mm_per_s": -0.1, "quadrupole_splitting_mm_per_s": 0.47, "Vzz_1e21_V_per_m2": 2.68, "asymmetry": 0.98}}}, "ground_state": {"method": "r²SCAN", "program": "dft", "energy_above_hull_meV_per_atom": 81, "magnetic_order": "none"}, "notes_on_the_results": {"notes": ["The parameters are for atoms at rest. Velocities are for the γ ray of 73 keV. The splitting has the sign of eQVzz, for the ground level's tabulated quadrupole moment Q of +751 mb (Stone, IAEA, INDC(NDS)-0833, 2021).", "At Ir, a coarser mesh of k-points changes the quadrupole splitting by 0.02 mm/s.", "At Ir the asymmetry is so near 1 that the quadrupole splitting and Vzz have no sign.", "By Löwdin's projections in the DFT code, Ir's d orbitals hold 8.10 electrons, and dxy + dx²−y² − (dxz + dyz)/2 − dz² is −0.12, with z along the axis of Vzz. These counts move charge from anions to cations, so they compare only between sites with like neighbours, and to about 0.03 electron. A positive imbalance makes Vzz more positive, but uneven p orbitals, which aren't counted, often outweigh it.", "The isomer shift is against Ir metal, from the density at the nucleus by a straight line that is fitted to the measured shifts of 7 sites. So few sites make the known error itself unsure, and five of them are complex ions, which we calculated in salts of our own choice."]}, "run_times": {"this_property": ["r²SCAN single point with electric field gradients (12 atoms, 720 k-points): 50 s on 16 vCPUs (Intel Xeon).", "r²SCAN single point with electric field gradients on a coarser k-mesh as a check (12 atoms, 352 k-points): 92 s on 4 vCPUs (Intel Xeon).", "r²SCAN single point (12 atoms, 352 k-points): 39 s on 16 vCPUs (Intel Xeon).", "Together these used 30 vCPU-minutes."]}}